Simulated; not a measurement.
{"formula": "Sr2PdGa", "space_group": "R3m", "property": "one free layer's structure and bands, and the energy to peel it off the crystal", "method": {"name": "r²SCAN+rVV10", "program": "dft", "known_error": "Layers with moments or a Hubbard U are all but untested against measurement, and in our tests of r²SCAN+rVV10 on others its exfoliation energies lay within the wide scatter of measurements for three crystals and 35% under the one measurement for a fourth, and of gapless layers only graphene has been compared, whose work function it put 0.3 eV too low."}, "notes": ["The layer's values leave out spin–orbit coupling.", "r²SCAN can give a metal moments that the real one lacks, so the layer's may be false, and so may the bands that it has with them.", "The layer was relaxed with about 14 Å of vacuum between its images, keeping its symmetry, and wasn't tested for distortions or unstable vibrations. Its cell is converged to about 0.3% by its stress, with any steps made between relaxations in fixed cells.", "The space group and the ground state are the bulk crystal's, as are the sizes of the errors in the later notes, though their warnings about the method hold for the layer too."], "caution": "Some of these results are doubtful; see the notes after them.", "values": {"exfoliation_energy_meV_per_Å2": 38.7, "exfoliation_energy_meV_per_atom": 163, "layer_band_gap_eV": 0.0, "layer_states_at_fermi_level_per_eV_per_atom": 0.72, "layer_work_function_eV": 2.83, "layer_magnetic_order": "ferromagnetic", "layer_net_moment_μB_per_formula_unit": 0.37, "layer_thickness_between_outermost_nuclei_Å": 3.87, "layer_strain_when_freed_percent": 1.5, "layer_spacing_in_the_crystal_Å": 7.91, "shortest_contact_between_layers_Å": 4.59}, "structure": {"free_layer": {"layer_group_in_its_standard_setting": "p-6m2", "cell": {"a": 4.473, "b": 4.473, "gamma": 120.0}, "columns": ["element", "x", "y", "height_Å"], "atoms": [["Sr", 0.0, 0.0, -1.937], ["Sr", 0.0, 0.0, 1.937], ["Pd", 0.3333, 0.6667, 0.0], ["Ga", 0.6667, 0.3333, 0.0]], "relaxed_in": "r²SCAN+rVV10"}, "bulk_crystal": {"cell": {"a": 4.409, "c": 23.736}, "sites": [["Sr", "3a", 0, 0, 0], ["Sr", "3a", 0, 0, 0.1726], ["Pd", "3a", 0, 0, 0.4183], ["Ga", "3a", 0, 0, 0.7533]], "relaxed_in": "r²SCAN+rVV10", "starting_structure": "a calculated one from the Alexandria database"}}, "ground_state": {"method": "r²SCAN+rVV10", "program": "dft", "energy_above_hull_meV_per_atom": 24, "magnetic_order": "none"}, "notes_on_the_results": {"notes": ["Those differ slightly, which adds to the error of any difference between the runs, and can by itself fail a check.", "Unlike the crystal, the free layer has moments, from a start with parallel spins, which alone was tried.", "The shortest contact between the crystal's layers is Sr–Sr, which may be partly a chemical bond, unlike those in the van der Waals crystals of our tests.", "The remaining notes are on the crystal's structure and ground state.", "No moments are counted, by the atomic spheres and the net moment, but the run that gives the ground state's energy is spin-polarised, which the real crystal may not be. Its spin density's absolute value adds up to 0.14 μB per atom. Other results here may be for a state without spin."]}, "run_times": {"this_property": ["r²SCAN+rVV10 single point (4 atoms, 1,521 k-points): 62 s on 4 vCPUs (AMD EPYC).", "r²SCAN+rVV10 single point (4 atoms, 1,521 k-points): 26 s on 16 vCPUs (AMD EPYC).", "r²SCAN+rVV10 single point, 4 runs (4 atoms, 169 k-points, cell with vacuum): from 23 s to 74 s (spin-polarised) on 4 vCPUs (AMD EPYC), summing to 3.9 min.", "r²SCAN+rVV10 relaxation in a fixed cell, 3 runs (4 atoms, 169 k-points, spin-polarised, cell with vacuum): from 41 s (3 steps) to 60 s (4 steps) on 16 vCPUs (AMD EPYC), summing to 2.5 min.", "r²SCAN+rVV10 single point with band energies (4 atoms, 169 k-points, bands at 90 k-points, spin-polarised, cell with vacuum): 33 s on 16 vCPUs (AMD EPYC).", "Together these used 75 vCPU-minutes."]}}